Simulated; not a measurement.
{"formula": "Hg2P3Cl", "space_group": "C2/c", "property": "point defect", "of": {"defect": "Cl vacancy"}, "method": {"name": "HSE06 supercell at one k-point, with the atoms held where r²SCAN left them after a search in PBEsol, and corrected for its size", "program": "VASP 6.6.1, with our DFT code for the band gap and the permittivities, and pydefect 0.10.1 for the correction", "known_error": "Seven anion vacancies' levels were 0.5 eV from measured ones on average."}, "notes": ["Charges from +3 to −1 were calculated, in a supercell of 48 atoms whose images lie 10.2 Å apart. There, at one mean-value k-point, away from Γ, VASP relaxed 15 defect structures with PBEsol, and then, with r²SCAN, the best at each charge that the defect held. A relaxation stops, often at its first step in the second functional, once it is predicted to gain under 4 meV more in the first or 8 meV in the second, and that gain is counted. One that runs out of steps may have up to 50 meV left. The size correction (after Kumagai and Oba) uses a static permittivity of 17 to 22 by axis.", "VASP then ran HSE06 on three of the defect's structures and on the perfect cell, with the atoms held. Those are the states that were stable in r²SCAN or might become so, and the hybrid hasn't tested any other charge. The valence-band top is the perfect cell's highest level, moved by r²SCAN's step from its k-point to the true top, and the gap of 1.7 eV is HSE06's by our DFT code. These values leave out spin–orbit coupling, which hardly changes the ground state's gap.", "The remaining notes are on the crystal's structure and ground state.", "The gap in r²SCAN is typically 20 to 30% too narrow, by our tests."], "caution": "Some of these results are doubtful; see the notes after them.", "structure": {"cell": {"a": 7.902, "b": 8.888, "c": 7.697, "beta": 97.99}, "sites": [["Hg", "8f", 0.2238, 0.1352, 0.1673], ["P", "4e", 0, 0.306, 0.25], ["P", "8f", 0.117, 0.4426, 0.4736], ["Cl", "4e", 0, 0.8722, 0.25]], "relaxed_in": "r²SCAN", "starting_structure": "a calculated one from the Materials Project"}, "values": {"host_band_gap_eV": 1.74, "stable_charges": [1, -1], "transition_levels": [{"charges": "+1/-1", "above_valence_band_eV": 1.26, "below_conduction_band_eV": 0.49}]}, "ground_state": {"method": "r²SCAN", "program": "our DFT code", "energy_above_hull_meV_per_atom": 0, "magnetic_order": "none"}, "notes_on_the_results": {"notes": ["As the Fermi level rises through the gap, the defect's charge goes from +1 to −1. (+1/−1) lies 1.26 eV above the valence-band top and 0.49 eV below the conduction-band bottom. It takes more than one electron at once (negative U), and there the charge 0 lies 0.47 eV higher by a hydrogen-like estimate.", "Counting from the valence-band top, the study from r²SCAN's energies, in the same gap, has (+1/−1) at 1.14 eV.", "At a charge of +1, its 6 nearest Hg (at first 3.04 to 3.45 Å away) move about 0.1 Å outwards. At a charge of −1, one Hg atom nearby moves 2.5 Å, into the empty site, and then has 5 Hg at 3.17 to 3.68 Å and 6 P at 3.20 to 3.82 Å.", "At a charge of +1 at least one starting structure didn't settle, or rearranged the whole cell, and is left out.", "At a charge of −1 it has in effect become Hg on Cl's site beside a vacancy of Hg. No barrier to that change was calculated, so a plain vacancy may persist, with other levels. Only the nearest neighbours are listed, so longer bonds may be left out."]}, "run_times": {"this_property": ["Our DFT code, r²SCAN single point (12 atoms, 36 k-points): 8 s on 4 vCPUs (AMD EPYC).", "Our DFT code, r²SCAN single point (12 atoms, 192 k-points): 7 s on 16 vCPUs (AMD EPYC).", "Our DFT code, HSE06 single point with band energies (12 atoms, 63 k-points, bands at 3 k-points): 2.4 min on 16 vCPUs (AMD EPYC).", "Our DFT code, r²SCAN single point with band energies (12 atoms, 75 k-points, bands at 4 k-points): 11 s on 4 vCPUs (AMD EPYC).", "Our DFT code, r²SCAN DFPT Γ-point phonons, permittivity and Born charges with their ground state (12 atoms, 60 k-points, further k-points of its own for the field's response): 69 s on 16 vCPUs (Intel Xeon).", "pydefect, finite-size charge corrections, 16 runs: 2 to 3 s each on 4 vCPUs, summing to 36 s.", "Its runs, timed or not, include those on the perfect crystal, and the semilocal search for the defect's structures."]}}